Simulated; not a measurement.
{"what": "The passage of one Ar atom from the gas through monolayer h-BN with a triangular nine-atom hole (six B and three N) whose 9 rim atoms each carry one H.", "series": ["Gases through monolayer h-BN with a triangular nine-atom hole (six B and three N) whose 9 rim atoms each carry one H (the gas changes)", "Ar through openings in monolayer h-BN (the opening changes)"], "method": "Plane-wave PAW DFT in VASP 6.6.1, with Gaussian smearing of 0.01 eV, and a correction of the energy for the cell's dipole. Structures, and every value that names no other method, are from r²SCAN+rVV10 on Γ alone, at its own lattice constant. Structures, paths and vibrations are on quicker settings (450 eV, coarser grids and softer datasets), and the values under energies are single points at 500 eV. At each minimum and top the next lower total moment was tried too. So was the next higher, if the free guest and the empty sheet have that much, if moments were opposed, or if the gap for turning a spin was under 1.2 eV. Where a low-lying state had two or more unpaired electrons on separate atoms, one start with those opposed was tried as well. The values of HSE06+D3(BJ), rev-vdW-DF2, RPBE+D3(0) are single points at those structures, from r²SCAN+rVV10's lowest spin state and any of another total within 0.4 eV, and not their own minima or saddles. D3 is added by the library dftd3, with no three-body term. The periodic cell is neutral, with one guest, and the sheet free-standing, with no substrate or field. Spin is collinear, with no spin–orbit coupling. Energies are static, with no zero-point or thermal terms, except where they say so.", "search": "The learned potential PET-MAD-S 1.6 proposed the structures. It relaxed the gas from 36 random places and turns within the sheet, each at a fixed height and within 3.1 Å of the defect's middle, and from ten above it. From 1 of the lowest of those in which the gas and the sheet stayed whole, it pulled the gas out to both sides, which gave 1 whole way through. r²SCAN+rVV10 followed the lowest from end to end, by our own optimiser: each image was relaxed across the path, with a spring to its proposed place, and the saddles of any highest humps were then converged with no spring. A saddle's order was tested only in the gas's own vibrations. Minima were relaxed in r²SCAN+rVV10 with every atom free and the cell fixed. No way was tried on which the gas comes out in pieces or changes atoms with the sheet, and reactions weren't searched for, so a lower route or minimum may exist.", "lab_check": "This kind missed four of its five marks against measurements, in r²SCAN+rVV10, one of them only for want of two rates. The barriers out of bilayer silica's cage for Ar, Kr and Xe are 1% under, 11% over and 22% over those that we infer from release temperatures on Ru (Zhong et al., Adv. Funct. Mater. 29, 1806583), so their rise from Ar to Xe is 57% too steep. Ten wells on graphene are 19% deeper in all than values scaled from graphite's, and neon's twice as deep. Three wells' heights are within 4%. Of twelve measured limits on rates through perfect sheets, ten are met, and for two we have no rate. We found no measured barrier for a known vacancy, boundary or hole, so those are unchecked.", "known_errors": "The search can miss a lower path or minimum. Eight random cases were searched again, harder and from another seed: seven gave the same within 2 meV, and one a top 16% higher. In cells 1.8 times as large, three cases on graphene and h-BN had tops and wells within 7%. The other functionals are at the main one's lattice constant, so part of their spread is strain. In graphene and h-BN, RPBE gains about 0.8 eV for each Å by which the sheet's bonds lengthen in all, which can be most of a low barrier, and rev-vdW-DF2 a third of that. On the chalcogenides that turns the relaxations' noise into up to 0.01 eV, or all of helium's well. ", "definitions": "Energies count from the free, relaxed gas and the empty sheet, unless they say otherwise. The path runs from above the sheet to below it. A height is that of the gas's centre of mass over the sheet's middle plane, as that lies about the opening. A well is a minimum in which the gas is whole, and none of its atoms lies within 1.2 times their covalent radii's sum of one of the sheet's. A minimum that fails that test counts as bonded, but for a noble gas's. The energy that is simply called the well's is that of the lowest before the path's first hump, or where the faces are alike, of any deeper one after its last, whose mirror image would come first. One within the opening is any between the first and last humps, and can lie outside the sheet. The contacts are the shortest, and the tightest for the atoms' covalent radii, and needn't be whole shells. An element's widening is the mean move, away from the gas and within the sheet's plane, of its atom that is nearest to the gas and any up to 0.3 Å further.", "empty_sheet": {"cell": "B42N45H9", "lattice_constant_A": 2.498, "faces_are_alike": true, "widest_straight_channel_radius_to_the_nuclei_A": 2.01, "buckling_A": 2.07, "cell_moment_muB": 0, "gap_between_the_cells_levels_at_Γ_eV": {"r²SCAN+rVV10": 4.73, "HSE06+D3(BJ)": 5.16}, "about": "This is the lowest form that was found from starts near the plain cut. One whose atoms have hopped to other sites could be lower.", "largest_move_as_the_opening_relaxed_A": 2.0}, "free_gas": {"moment_muB": 0}, "energies": {"top_over_the_free_gas_eV": {"r²SCAN+rVV10": 0.064, "HSE06+D3(BJ)": 0.114, "rev-vdW-DF2": 0.079, "RPBE+D3(0)": 0.045}, "well_over_the_free_gas_eV": {"r²SCAN+rVV10": -0.127, "HSE06+D3(BJ)": -0.125, "rev-vdW-DF2": -0.118, "RPBE+D3(0)": -0.132}, "top_over_the_well_eV": {"r²SCAN+rVV10": 0.191, "HSE06+D3(BJ)": 0.239, "rev-vdW-DF2": 0.197, "RPBE+D3(0)": 0.177}}, "agreement": {"top_over_the_free_gas": "The 4 functionals span 0.069 eV (108% of r²SCAN+rVV10's value), and agree on the sign.", "well_over_the_free_gas": "The 4 functionals span 0.014 eV (11% of r²SCAN+rVV10's value), and agree on the sign.", "note": "At the top the sheet's bonds are 0.09 Å longer in all than when it is empty. By a fit across our cases, that alone lowers RPBE+D3(0)'s value by about 0.1 eV, as the sheet isn't at its own lattice constant, so the spread here isn't that of the fully relaxed methods."}, "the_gas's_vibrations_per_cm": {"about": "Harmonic, with the sheet held still, and negative where imaginary. Those under about 100 are within the noise.", "at_the_top": [94, 129], "along_the_path": 44}, "what_zero_point_energy_would_add_to_the_top_eV": 0.014, "rates": {"about": "Passages a second through one opening, from the gas at 1 bar, by harmonic transition-state theory with no tunnelling: the prefactor times exp(−top/kT). The prefactor has the ideal gas's free energy, and its vibrations and zero-point energy, free and at the top, with the sheet held still and soft or imaginary modes taken as at least 50 cm⁻¹. It counts one saddle, however many alike there are, and assumes that the opening is empty, so it's rough, by a factor of ten or more. A method whose rate would exceed that at which the gas arrives at the channel is left out.", "at_25_C": {"the_gas's_entropy_J_per_mol_K": 155, "log10_of_arrivals_per_s": 8.5, "log10_of_the_prefactor_per_s": 6.3, "log10_of_the_rate_per_s": {"r²SCAN+rVV10": 5.2, "HSE06+D3(BJ)": 4.4, "rev-vdW-DF2": 5.0, "RPBE+D3(0)": 5.6}, "spread_in_decades": 1.2}, "at_400_C": {"the_gas's_entropy_J_per_mol_K": 172, "log10_of_arrivals_per_s": 8.3, "log10_of_the_prefactor_per_s": 6.5, "log10_of_the_rate_per_s": {"r²SCAN+rVV10": 6.0, "HSE06+D3(BJ)": 5.7, "rev-vdW-DF2": 5.9, "RPBE+D3(0)": 6.2}, "spread_in_decades": 0.5}}, "well_before_the_top": {"height_A": 1.76, "from_the_axis_A": 1.02, "closest_contacts_A": ["Ar to H 2.87", "Ar to H 3.02", "Ar to N 3.49", "Ar to H 3.18", "Ar to H 3.24"], "bader_charge_e": 0.0, "largest_move_of_a_sheet_atom_A": 0.04, "cell_moment_muB": 0, "gap_between_the_cells_levels_at_Γ_eV": {"r²SCAN+rVV10": 4.82, "HSE06+D3(BJ)": 5.3}}, "top_of_the_path": {"height_A": 0.01, "from_the_axis_A": 0.42, "closest_contacts_A": ["Ar to H 2.37", "Ar to H 2.54", "Ar to H 2.54"], "bader_charge_e": 0.0, "widening_A": {"H": 0.08}, "largest_move_of_a_sheet_atom_A": 0.34, "cell_moment_muB": 0, "gap_between_the_cells_levels_at_Γ_eV": {"r²SCAN+rVV10": 4.97, "HSE06+D3(BJ)": 5.43}, "energy_of_deforming_the_sheet_alone_eV": 0.06}, "path": {"about": "In r²SCAN+rVV10 on the quicker settings, with the smearing's entropy. Here energies count from the first image, in which the gas is already near the sheet, at about -0.02 eV from the free gas. The images include the saddles that were climbed. The others are only roughly relaxed, on springs, and can lie a few per cent over those. Of two humps that mirror each other only one was climbed.", "images_height_A": [4.37, 3.82, 3.27, 2.72, 2.18, 1.63, 1.15, 0.68, 0.01, -0.7, -1.16, -1.64, -2.17, -2.72, -3.27, -3.82, -4.37], "images_eV": [0.0, -0.01, -0.03, -0.06, -0.09, -0.1, -0.06, 0.01, 0.08, 0.01, -0.07, -0.1, -0.09, -0.06, -0.03, -0.01, 0.0], "saddles": [{"height_A": 0.01, "eV": 0.08}]}, "structures": {"about": "Cartesian positions in Å, from r²SCAN+rVV10, of the guest and then of 30 of the sheet's atoms about its way.", "cell": [[14.99, 8.654, 0.0], [-14.99, 8.654, 0.0], [0.0, 0.0, 14.0]], "empty": ["B 3.84 -0.76 -0.88", "N 5.05 -1.46 -0.52", "N 3.90 0.67 -1.01", "N -2.50 2.95 -0.01", "B -1.25 3.63 0.02", "N 0.00 2.94 0.02", "B 1.25 3.63 0.01", "N 2.50 2.95 0.03", "N -3.78 -3.62 0.42", "B -1.25 -5.03 0.27", "B -2.56 -2.91 0.72", "N -1.32 -3.64 0.64", "B 1.25 -5.03 -0.27", "N 1.32 -3.64 -0.65", "B 2.55 -2.91 -0.72", "N 3.78 -3.62 -0.43", "N 2.63 -1.51 -1.04", "N -5.05 -1.46 0.51", "B -3.84 -0.76 0.88", "N -2.63 -1.51 1.04", "N -3.91 0.66 1.02", "H -0.46 -3.17 0.88", "H -1.78 -1.03 1.28", "H -3.10 1.16 1.38", "H -2.51 1.96 -0.18", "H 0.00 1.93 0.02", "H 2.51 1.96 0.20", "H 3.10 1.16 -1.37", "H 1.78 -1.02 -1.28", "H 0.46 -3.17 -0.88"], "well_before_the_top": ["Ar 0.97 -0.34 1.75", "B 3.84 -0.76 -0.90", "N 5.05 -1.47 -0.53", "N 3.90 0.66 -1.02", "N -2.50 2.95 -0.01", "B -1.25 3.63 0.01", "N 0.00 2.94 0.01", "B 1.25 3.63 0.00", "N 2.50 2.95 0.02", "N -3.78 -3.61 0.43", "B -1.25 -5.03 0.26", "B -2.55 -2.91 0.71", "N -1.32 -3.64 0.63", "B 1.25 -5.03 -0.28", "N 1.33 -3.64 -0.66", "B 2.56 -2.92 -0.74", "N 3.79 -3.62 -0.44", "N 2.64 -1.52 -1.07", "N -5.05 -1.46 0.52", "B -3.84 -0.76 0.88", "N -2.63 -1.51 1.03", "N -3.91 0.66 1.02", "H -0.46 -3.17 0.86", "H -1.78 -1.02 1.26", "H -3.10 1.16 1.38", "H -2.51 1.96 -0.18", "H 0.00 1.93 0.01", "H 2.51 1.95 0.18", "H 3.10 1.16 -1.38", "H 1.79 -1.03 -1.31", "H 0.46 -3.17 -0.90"], "top_of_the_path": ["Ar -0.02 -0.42 0.00", "B 3.88 -0.78 -1.01", "N 5.07 -1.47 -0.57", "N 3.94 0.65 -1.15", "N -2.50 2.95 0.08", "B -1.25 3.65 0.03", "N 0.00 2.96 -0.05", "B 1.25 3.65 -0.10", "N 2.49 2.95 -0.14", "N -3.80 -3.62 0.48", "B -1.26 -5.02 0.31", "B -2.58 -2.93 0.85", "N -1.34 -3.64 0.72", "B 1.26 -5.01 -0.27", "N 1.33 -3.64 -0.68", "B 2.58 -2.93 -0.81", "N 3.80 -3.62 -0.45", "N 2.69 -1.56 -1.23", "N -5.07 -1.47 0.58", "B -3.88 -0.78 1.02", "N -2.69 -1.56 1.27", "N -3.93 0.65 1.14", "H -0.48 -3.17 0.96", "H -1.87 -1.08 1.60", "H -3.13 1.14 1.51", "H -2.50 1.95 -0.06", "H 0.00 1.96 -0.06", "H 2.50 1.96 0.00", "H 3.14 1.13 -1.54", "H 1.87 -1.08 -1.57", "H 0.47 -3.17 -0.91"]}, "run_times": ["r²SCAN+rVV10 relaxations of the perfect sheet's unit in VASP, at eight lattice constants (2 atoms): 412 s on 8 vCPUs (AMD EPYC).", "starting structures, relaxed by the learned potential PET-MAD-S 1.6, 2 runs (96 atoms): 79 to 372 s each on 4 vCPUs (AMD EPYC, Intel Xeon).", "r²SCAN+rVV10 relaxation in VASP, with any trials of other spin states, 9 runs (96 to 97 atoms): 521 to 5,941 s each on 16 vCPUs (AMD EPYC, Intel Xeon).", "a search for resting places and paths, by the learned potential PET-MAD-S 1.6 (97 atoms): 241 s on 8 vCPUs (Intel Xeon).", "r²SCAN+rVV10 relaxation of one image across its path, in VASP, 18 runs (97 atoms): 274 to 519 s each on 16 vCPUs (AMD EPYC, Intel Xeon).", "r²SCAN+rVV10 search for a saddle in VASP, with the guest's vibrations and any trials of other spin states there (97 atoms): 1,140 s on 16 vCPUs (AMD EPYC).", "single points in VASP, with any trials of other spin states, by r²SCAN+rVV10, rev-vdW-DF2, RPBE+D3(0), 3 runs (96 to 97 atoms): 693 to 938 s each on 16 vCPUs (AMD EPYC, Intel Xeon).", "single points in VASP, with any trials of other spin states, by r²SCAN+rVV10, HSE06+D3(BJ), 3 runs (96 to 97 atoms): 435 to 663 s each on 32 vCPUs (AMD EPYC, Intel Xeon).", "single points in VASP, with any trials of other spin states, by r²SCAN+rVV10 (96 atoms): 437 s on 16 vCPUs (AMD EPYC).", "single points in VASP, with any trials of other spin states, by r²SCAN+rVV10, rev-vdW-DF2, RPBE+D3(0) (1 atoms): 158 s on 8 vCPUs (AMD EPYC).", "single points in VASP, with any trials of other spin states, by r²SCAN+rVV10, HSE06+D3(BJ) (1 atoms): 152 s on 8 vCPUs (AMD EPYC).", "single points in VASP, with any trials of other spin states, by r²SCAN+rVV10 (1 atoms): 88 s on 8 vCPUs (AMD EPYC)."]}